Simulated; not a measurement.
{"formula": "NbCo3Al2", "space_group": "P4/mmm", "property": "relaxed structure and formation energy", "method": {"name": "r²SCAN", "program": "dft", "known_error": "On magnetic metals in our tests, it missed measured formation enthalpies by 0.08 eV per atom and volumes by 2% on average. Its competing phases and elements may have used any of our builds. Put on one zero, their energies agreed within 0.13 meV per atom in nine of ten, but about one magnetic run in fifty ended in another state."}, "notes": ["A learned potential took the relaxation's first steps, and DFT finished it. No distortion of lower symmetry was looked for, except any that an order of spins or orbitals brings, so the crystal may be unstable against one.", "The hull is built from a list of measured and predicted phases of these elements, in the same method. Most of those were relaxed by a learned potential and then loosely by DFT, which in a few left the potential's cell as it was.", "In our tests the cohesive energies of 22 transition metals missed by 0.4 eV per atom on average, and a compound carries its elements' errors in proportion.", "The states at the Fermi level are averaged over about 0.1 eV.", "A label such as Co1 counts that element's sites, in the structure's order.", "The formation energy is relative to bcc Nb, ferromagnetic fcc Co (lower in r²SCAN than its usual form) and fcc Al.", "Our list of phases has no other structure of this formula, so none was compared.", "r²SCAN puts the magnetic metals Cr, Fe and Co too low in energy beside many of their compounds, so one that has been made can seem unstable, most of all where that element is among its competing phases. In our tests, the formation energies of CoSb, Co₂P, Zr₂Co, HfCo₂, FeGe, FeSi and Cr₃Si lay about 0.1 to 0.2 eV per atom above measured ones, but those of Pt's alloys with Cr or Fe (CrPt₃, FePt, FePt₃ and Fe₃Pt) lay about as far below.", "r²SCAN can give a metal moments that are too large, or that the real one lacks, and can choose the wrong order."], "structure": {"cell": {"a": 2.83, "c": 9.349}, "sites": [["Nb", "1a", 0, 0, 0], ["Co", "1d", 0.5, 0.5, 0.5], ["Co", "2h", 0.5, 0.5, 0.1887], ["Al", "2g", 0, 0, 0.3455]], "relaxed_in": "r²SCAN", "before_relaxation": {"source": "a calculated one from the Alexandria database", "space_group": "P4/mmm", "cell": {"a": 2.807, "c": 9.509}, "sites": [["Nb", "1a", 0, 0, 0], ["Co", "1d", 0.5, 0.5, 0.5], ["Co", "2h", 0.5, 0.5, 0.1919], ["Al", "2g", 0, 0, 0.3444]]}}, "values": {"formation_energy_eV_per_atom": -0.383, "energy_above_hull_meV_per_atom": 101, "cohesive_energy_eV_per_atom": 5.02, "band_gap_eV": 0.0, "states_at_fermi_level_per_eV_per_atom": 0.35, "unenhanced_sommerfeld_coefficient_mJ_per_K2_per_mol_of_atoms": 0.83, "density_g_per_cm3": 7.18, "volume_Å3_per_atom": 12.48, "magnetic_order": "antiferromagnetic", "kind_of_order_is_decided_in_this_method": true, "net_moment_μB_per_formula_unit": 0.0, "dimensions_of_bonding": 3, "is_polar": false, "nearest_neighbours_Å": {"Co–Al": 2.47, "Nb–Co": 2.67}, "neighbours": {"Nb": "8 Co at 2.67 Å and 4 Nb at 2.83 Å", "Co1": "8 Al at 2.47 Å and 6 Co (4 at 2.83 and 2 at 2.91 Å)", "Co2": "4 Al at 2.48 Å, 4 Nb at 2.67 Å and 5 Co (4 at 2.83 and 1 at 2.91 Å)", "Al": "8 Co (4 at 2.47 and 4 at 2.48 Å) and 5 Al (4 at 2.83 and 1 at 2.89 Å)"}, "shortest_distances_of_other_pairs_Å": {"Nb–Al": 3.23}, "lowest_mixture_of_other_formulas": [{"formula": "Co2NbAl", "space_group": "Fm-3m", "share_of_atoms": 0.667, "formation_energy_eV_per_atom": -0.458, "structure_is_from": "the Materials Project"}, {"formula": "CoAl", "space_group": "Pm-3m", "share_of_atoms": 0.333, "formation_energy_eV_per_atom": -0.537, "structure_is_from": "the Materials Project"}], "energy_above_that_mixture_meV_per_atom": 101}, "run_times": {"relaxation_and_ground_state": ["The learned potential PET-OMat, first guess at the structure, which DFT may not use (6 atoms): 8 s on 4 vCPUs (AMD EPYC).", "r²SCAN single point, 27 runs: from 6 s (6 atoms, 486 k-points, light settings) to 59 s (12 atoms, 256 k-points, spin-polarised, light settings) on 4 vCPUs (Intel Xeon), summing to 10 min.", "r²SCAN single point, 2 runs (12 atoms, 576 k-points, spin-polarised): 11 to 23 s each on 16 vCPUs (Intel Xeon).", "r²SCAN relaxation, 3 runs (6 atoms, spin-polarised): from 37 s (486 k-points, 10 steps) to 42 s (484 k-points, 5 steps) on 4 vCPUs (Intel Xeon), summing to 2.0 min.", "r²SCAN relaxation, 3 runs: from 8 s (6 atoms, 1,176 k-points, 4 steps) to 25 s (12 atoms, 256 k-points, spin-polarised, 6 steps) on 16 vCPUs (Intel Xeon), summing to 52 s.", "r²SCAN single point with band energies (12 atoms, 576 k-points, bands at 157 k-points, spin-polarised): 30 s on 16 vCPUs (Intel Xeon).", "Together these used 81 vCPU-minutes."]}}